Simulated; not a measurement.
{"formula": "TaCoNiRu", "space_group": "Pmmm", "property": "magnetic moments under pressure", "method": {"name": "r²SCAN, from cells of slightly less and more volume with the shape and atoms relaxed, at 0 K", "program": "dft", "known_error": "In our tests of r²SCAN on three strongly magnetic metals, the net moment's fall with pressure was within 12% of the measured one in two of them, but three times too small in YFe₂, and in 29 crystals whose d ln m/d ln V was 1 or more, another meta-GGA found no magnetic order in half, and typically differed by a factor of two in the rest."}, "notes": ["The values leave out spin–orbit coupling.", "The remaining notes are on the crystal's structure and ground state.", "r²SCAN puts the magnetic metals Cr, Fe and Co too low in energy beside many of their compounds, so one that has been made can seem unstable, most of all where that element is among its competing phases.", "r²SCAN can give a metal moments that are too large, or that the real one lacks, and can choose the wrong order."], "structure": {"cell": {"a": 3.773, "b": 3.672, "c": 3.748}, "sites": [["Ta", "1a", 0, 0, 0], ["Co", "1d", 0.5, 0, 0.5], ["Ni", "1g", 0, 0.5, 0.5], ["Ru", "1f", 0.5, 0.5, 0]], "relaxed_in": "r²SCAN", "starting_structure": "a calculated one from the Alexandria database"}, "values": {"log_moment_slope_with_log_volume": 1.66, "hydrostatic_bulk_modulus_GPa": 234}, "ground_state": {"method": "r²SCAN", "program": "dft", "energy_above_hull_meV_per_atom": 31, "magnetic_order": "ferromagnetic"}, "notes_on_the_results": {"notes": ["With 2% less and more volume (steps of 0.02 in ln V), and the shape and atoms relaxed, in the same magnetic order, the pressure changes by +4.87 and −4.49 GPa, which is a bulk modulus of 234 GPa. Each 1% of volume changes a by 0.43%, b by 0.17% and c by 0.40%.", "The integral of the spin density's size, which is 0.61 μB per atom, changes by −3.46% when squeezed and by +3.19% when stretched, so d ln m/d ln V is 1.66. The net moment changes by −0.041 and +0.037 μB per formula unit."]}, "run_times": {"this_property": ["r²SCAN relaxation in a fixed cell, 6 runs (4 atoms, 4,056 k-points, spin-polarised, 1 step): 14 to 54 s each on 16 vCPUs, summing to 2.9 min."]}}